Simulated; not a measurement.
{"formula": "C26H24CuF2N4O8", "space_group": "P-1", "property": "band gap", "method": {"name": "HSE06, without phonons or spin–orbit coupling", "program": "dft", "known_error": "In our tests on nine magnetic oxides of copper, HSE06's gap was always wider than the measured one, by 1.4 eV on average."}, "notes": ["The least direct gap is taken within one spin.", "Excitations within a partly filled d shell can absorb light far below this gap.", "Coordinates of k are in the reciprocal axes of the conventional cell.", "The remaining notes are on the crystal's structure and ground state.", "r²SCAN binds monovalent Cu in oxides too weakly against divalent Cu and the metal, by about 0.1 eV for each Cu atom in our test against measurement. So it makes Cu₂O unstable against CuO and Cu, though the real one is stable.", "r²SCAN+rVV10 can choose the wrong magnetic order, or give one to a crystal that really has none."], "caution": "The crystal's structure or ground state is in some doubt; see the notes after the results.", "structure": {"cell": {"a": 7.258, "b": 7.647, "c": 12.288, "alpha": 74.01, "beta": 73.79, "gamma": 80.03}, "sites": [["N", "2i", 0.0047, 0.2429, 0.8762], ["N", "2i", 0.0738, 0.0912, 0.3423], ["H", "2i", 0.0826, 0.6103, -0.0021], ["H", "2i", 0.0735, -0.0304, 0.4043], ["H", "2i", 0.0855, 0.3086, 0.1347], ["H", "2i", 0.086, 0.4146, 0.5862], ["H", "2i", 0.093, 0.1214, 0.7372], ["H", "2i", 0.127, 0.0882, 0.2572], ["H", "2i", 0.3126, 0.9398, 0.0612], ["H", "2i", 0.3603, 0.1215, 0.0717], ["H", "2i", 0.353, 0.5794, 0.44], ["H", "2i", 0.4008, 0.7319, 0.2297], ["H", "2i", 0.452, 0.2437, 0.5014], ["H", "2i", 0.4689, 0.4509, 0.918], ["Cu", "1a", 0, 0, 0], ["C", "2i", 0.0005, 0.5789, 0.7125], ["C", "2i", 0.0025, 0.244, 0.3786], ["C", "2i", 0.0442, 0.5992, 0.0907], ["C", "2i", 0.0473, 0.43, 0.1685], ["C", "2i", 0.0516, 0.4151, 0.6777], ["C", "2i", 0.0527, 0.2509, 0.7613], ["C", "2i", 0.3364, 0.8053, 0.8848], ["C", "2i", 0.418, 0.5011, 0.375], ["C", "2i", 0.4279, 0.7029, 0.7926], ["C", "2i", 0.4425, 0.5864, 0.2569], ["C", "2i", 0.4501, 0.783, 0.6743], ["C", "2i", 0.4709, 0.3144, 0.4103], ["C", "2i", 0.484, 0.5158, 0.8261], ["O", "2i", 0.0602, 0.7545, 0.5168], ["O", "2i", 0.1715, 0.8906, 0.8789], ["O", "2i", 0.255, 0.0437, 0.0962], ["O", "2i", 0.4172, 0.7928, 0.9646], ["F", "2i", 0.3983, 0.964, 0.6402]], "relaxed_in": "r²SCAN+rVV10", "starting_structure": "a measured one from the Crystallography Open Database"}, "values": {"band_gap_eV": 3.88, "gap_type": "between opposite spins", "valence_top_at": "zone-boundary point k = (0, 0, 0.5)", "conduction_bottom_at": "zone-boundary point k = (0.5, 0.5, 0.5)", "least_direct_gap_eV": 3.99, "least_direct_gap_at": "zone-boundary point k = (0, 0.5, 0.5)", "sizes_of_the_largest_moments_within_atomic_spheres_μB": {"Cu": 0.74}}, "ground_state": {"method": "r²SCAN+rVV10", "program": "dft", "energy_above_hull_meV_per_atom": 223, "band_gap_eV": 1.84, "magnetic_order": "ferromagnetic", "kind_of_order_is_decided_in_this_method": false}, "notes_on_the_results": {"notes": ["The valence top is in the majority spin, and the conduction bottom in the other.", "The remaining notes are on the crystal's structure and ground state.", "The magnetic order is undecided, since the lowest states are too close to rank with confidence. The spins lie 7.3 Å or more apart and hardly couple, so they would be paramagnetic at all but the lowest temperatures."]}, "run_times": {"this_property": ["HSE06 single point with band energies (65 atoms, 18 k-points, bands at 6 k-points, spin-polarised): 71 s on 32 vCPUs (Intel Xeon)."]}}